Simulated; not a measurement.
{"formula": "Ti3Mo3Ga2", "space_group": "Pmm2", "property": "Bader charges", "method": {"name": "r²SCAN, with Bader's analysis of the density", "program": "our DFT code", "known_error": "In our tests on over 100 crystals, our DFT code's and VASP's mean charges of an element differed by 0.01 e in the median, and by about 0.3 e at most, in perchlorates, where our DFT code's match a calculation with all the electrons."}, "notes": ["Sites are numbered by element in the order of the structure's list, and are given only where an element's atoms differ by 0.05 e or more.", "A Bader charge is not an oxidation state: in a salt it's usually smaller, and in an alloy it also counts how the atoms share the space.", "Our own script averages the atoms' charges, and gives any maximum of the density on a bond between two like atoms of a non-metal or metalloid to those atoms.", "Electrons between the atoms, as in an electride, count as an atom's unless the density has a maximum there."], "caution": "The crystal's structure or ground state is in some doubt; see the notes after the results.", "values": {"mean_charges_e": {"Ti": 1.02, "Mo": -0.42, "Ga": -0.89}, "charges_of_unlike_sites_e": {"Ti1": 1.1, "Ti2": 0.98, "Mo1": -0.61, "Mo2": -0.33}, "mean_basin_volumes_Å3": {"Ti": 11.2, "Mo": 18.6, "Ga": 17.3}}, "structure": {"cell": {"a": 5.037, "b": 5.001, "c": 4.921}, "sites": [["Ti", "1a", 0, 0, 0], ["Ti", "2f", 0.2529, 0.5, 0.2582], ["Mo", "1a", 0, 0, 0.5047], ["Mo", "2h", 0.5, 0.2613, 0.7431], ["Ga", "1b", 0, 0.5, 0.7551], ["Ga", "1c", 0.5, 0, 0.2482]], "relaxed_in": "r²SCAN", "starting_structure": "a calculated one from the Open Quantum Materials Database"}, "ground_state": {"method": "r²SCAN", "program": "our DFT code", "energy_above_hull_meV_per_atom": 106, "magnetic_order": "antiferromagnetic", "kind_of_order_is_decided_in_this_method": false}, "notes_on_the_results": {"notes": ["The remaining notes are on the crystal's structure and ground state.", "The magnetic order is undecided, since the lowest states are too close to rank with confidence. DFT often gives a metal weak moments that the real one lacks, so this one's may not be real."]}, "run_times": {"this_property": ["Our DFT code, r²SCAN single point with Bader charges (16 atoms, 392 k-points, spin-polarised): 2.5 min on 16 vCPUs (Intel Xeon)."]}}